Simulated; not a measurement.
{"formula": "HgBeTe2", "space_group": "Cm", "property": "effective masses", "method": {"name": "r²SCAN+rVV10 without spin–orbit coupling or phonons, as the bare bands' conductivity masses, averaged over each edge's carriers at 300 K", "program": "The DFT code and BoltzTraP2 26.3.1", "known_error": "In our tests against HSE06 with spin–orbit coupling, r²SCAN's mean masses were 8% off for the electrons of 12 semiconductors and 13% off for the holes of nine, which were mostly too light."}, "notes": ["A carrier's mass is the harmonic mean over directions.", "The distance to the next band is the least at one k-point, among the states within 0.1 eV of the edge.", "Spin–orbit coupling on its heavy atoms can change the masses markedly.", "The remaining notes are on the crystal's structure and ground state.", "Without spin–orbit coupling, a narrow gap in r²SCAN+rVV10 of a compound of Sb, Te, Hg or Tl can be too wide as well as too narrow.", "With spin–orbit coupling a gap in r²SCAN+rVV10 is usually too narrow, so it needn't be nearer the real one than the gap without."], "values": {"electron_mass_mₑ": 0.25, "electron_masses_by_direction_mₑ": {"along c": 0.16, "along b": 0.24, "normal to the bc plane": 0.51}, "electron_density_of_states_mass_mₑ": 0.29, "effective_density_of_conduction_states_at_300_K_per_cm3": 3.8e+18, "conduction_bottom_at": "Γ", "distance_to_the_next_conduction_band_eV": 0.08, "hole_mass_mₑ": 0.32, "hole_masses_by_direction_mₑ": {"along b": 0.13, "at 23° from the normal to the ab plane": 0.54, "at 23° from a": 3.7}, "hole_density_of_states_mass_mₑ": 0.6, "effective_density_of_valence_states_at_300_K_per_cm3": 1.2e+19, "valence_top_at": "Γ", "distance_to_the_next_valence_band_eV": 0.24}, "structure": {"cell": {"a": 14.12, "b": 4.24, "c": 7.536, "beta": 98.85}, "sites": [["Hg", "2a", 0, 0, 0], ["Hg", "2a", 0.2409, 0, 0.722], ["Be", "2a", 0.4896, 0, 0.47], ["Be", "2a", 0.7482, 0, 0.2392], ["Te", "2a", 0.2015, 0, 0.0753], ["Te", "2a", 0.4415, 0, 0.7651], ["Te", "2a", 0.6643, 0, 0.5006], ["Te", "2a", 0.9237, 0, 0.3212]], "relaxed_in": "r²SCAN+rVV10", "starting_structure": "a calculated one from the Alexandria database"}, "ground_state": {"method": "r²SCAN+rVV10", "program": "dft", "energy_above_hull_meV_per_atom": 35, "magnetic_order": "none"}, "run_times": {"this_property": ["r²SCAN+rVV10 single point with band energies (8 atoms, 48 k-points, bands at 69 k-points): 33 s on 4 vCPUs (AMD EPYC).", "r²SCAN+rVV10 single point with band energies, 4 runs (8 atoms, 48 k-points): from 22 s to 44 s (both of those: bands at 320 k-points) on 16 vCPUs, summing to 2.0 min.", "BoltzTraP2, band interpolation and Boltzmann transport (8 atoms, 5 bands, 580 irreducible k-points): 6 s on 4 vCPUs (AMD EPYC).", "Together these used 34 vCPU-minutes."]}}